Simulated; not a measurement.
{"formula": "Y2Mo3O12", "space_group": "Pba2", "property": "point defect", "of": {"defect": "interstitial O"}, "method": {"name": "HSE06 supercell at one k-point, with the atoms held where r²SCAN left them after a search in PBEsol, and corrected for its size", "program": "VASP 6.6.1, with our DFT code for the band gap and the permittivities, and pydefect 0.10.1 for the correction"}, "notes": ["Charges from +2 to −2 were calculated, in a supercell of 68 atoms whose images lie 10.3 Å apart. There, at one mean-value k-point, away from Γ, VASP relaxed 18 defect structures with PBEsol, and then, with r²SCAN, the best at each charge that the defect held. A relaxation stops, often at its first step in the second functional, once it is predicted to gain under 4 meV more in the first or 8 meV in the second, and that gain is counted. One that runs out of steps may have up to 50 meV left. The size correction (after Kumagai and Oba) uses a static permittivity of 8.2 to 8.4 by axis.", "Each charge's spin was chosen at a k-point that splits degenerate levels, and in PBEsol unless another came close there, so a higher one may be the true one. Only its likeliest places were calculated, so a lower one may have been missed. Only the nearest neighbours are listed, so longer bonds may be left out.", "The remaining notes are on the crystal's structure and ground state.", "A real form can lie above another if it is made at high pressure or temperature. DFT can also misrank two forms, as r²SCAN puts rutile above anatase, and hcp Co above bcc.", "In a wide-gap oxide of Ti, V, Nb, Ta, Mo or W, the gap in r²SCAN is typically 0 to 15% below the measured edge of absorption, by our tests."], "caution": "Some of these results are doubtful; see the notes after them.", "structure": {"cell": {"a": 10.319, "b": 10.353, "c": 10.601}, "sites": [["Y", "4c", 0.0067, 0.1876, 0], ["Y", "4c", 0.1878, 0.5038, 0.4744], ["Mo", "4c", 0.0026, 0.7937, 0.38], ["Mo", "4c", 0.205, 0.5119, 0.0936], ["Mo", "4c", 0.2422, 0.7563, 0.7368], ["O", "4c", 0.0065, 0.3726, 0.4284], ["O", "4c", 0.0224, 0.1951, 0.2166], ["O", "4c", 0.1188, 0.1168, 0.4566], ["O", "4c", 0.1141, 0.3854, 0.0278], ["O", "4c", 0.122, 0.8291, 0.8306], ["O", "4c", 0.1279, 0.9945, 0.0476], ["O", "4c", 0.1446, 0.1807, 0.837], ["O", "4c", 0.1546, 0.665, 0.0419], ["O", "4c", 0.1589, 0.8475, 0.4185], ["O", "4c", 0.1695, 0.6421, 0.6363], ["O", "4c", 0.1823, 0.3746, 0.6427], ["O", "4c", 0.1921, 0.5105, 0.2583]], "relaxed_in": "r²SCAN", "starting_structure": "a measured one from the Crystallography Open Database"}, "values": {"host_band_gap_eV": 5.03, "stable_charges": [2, 1, 0, -2], "transition_levels": [{"charges": "+2/+1", "above_valence_band_eV": 0.68, "below_conduction_band_eV": 4.35}, {"charges": "+1/0", "above_valence_band_eV": 1.58, "below_conduction_band_eV": 3.46}, {"charges": "0/-2", "above_valence_band_eV": 3.22, "below_conduction_band_eV": 1.82}]}, "ground_state": {"method": "r²SCAN", "program": "our DFT code", "energy_above_hull_meV_per_atom": 7, "magnetic_order": "none"}, "notes_on_the_results": {"notes": ["VASP then ran HSE06 on five of the defect's structures and on the perfect cell, with the atoms held. Those are the states that were stable in r²SCAN or might become so, and the hybrid hasn't tested any other charge. The valence-band top is the perfect cell's highest level, moved by r²SCAN's step from its k-point to the true top, and the gap of 5.0 eV is HSE06's by our DFT code.", "As the Fermi level rises through the gap, the defect's charge goes from +2 to +1, then 0, then −2. (+2/+1) lies 0.68 eV above the valence-band top and 4.35 eV below the conduction-band bottom. (+1/0) lies 1.58 eV above the valence-band top and 3.46 eV below the conduction-band bottom. (0/−2) lies 3.22 eV above the valence-band top and 1.82 eV below the conduction-band bottom. It takes more than one electron at once (negative U), and there the charge −1 lies 0.24 eV higher.", "Counting from the valence-band top, the study from r²SCAN's energies, in the same gap, has (+2/+1) at 0.51 eV; (+1/0) at 1.54 eV; (0/−2) at 2.98 eV.", "At a charge of −2, it has 2 Mo at 1.91 to 2.25 Å and 1 Y at 2.27 Å, and one O atom has moved 1.1 Å away from it. At a charge of 0, it has 1 O at 1.51 Å. At a charge of +1, with one unpaired electron and 93% of the atoms' spin on two O, it has 1 O at 1.38 Å. At a charge of +2, it has 2 O at 1.45 to 1.48 Å.", "At a charge of +1, HSE06 leaves a force of 2.2 eV/Å, net of any in the perfect cell, on an atom, so that state might gain up to some tenths of an eV by relaxing.", "In the study in r²SCAN, the last hole at a charge of +2 is bound hardly more deeply, if at all, than one that traps itself in the perfect crystal, which gains 0.66 eV with its self-interaction avoided. So it may belong or pass to the host, and that charge may not be stable. In such a compound of Mo, HSE06's gap may be too wide as well as too narrow, and the levels' depths err with it.", "The remaining notes are on the crystal's structure and ground state.", "The crystal lies 7 meV per atom above another structure of this formula, one built by analogy with a form of Sm₂Mo₃O₁₂, in space group C2/c."], "on_the_method": {"known_error": "This sort of defect wasn't checked systematically, but donors' levels deeper than 0.1 eV were 0.3 eV from measured ones on average, and anion vacancies' 0.5 eV."}}, "run_times": {"this_property": ["Our DFT code, r²SCAN single point (68 atoms, 3×3×3 k-mesh): 26 s on 16 vCPUs (AMD EPYC).", "Our DFT code, HSE06 single point with band energies (68 atoms, 4 k-points, bands at 2 k-points): 5.6 min on 32 vCPUs (AMD EPYC).", "Our DFT code, r²SCAN single point with band energies (68 atoms, 3×3×3 k-mesh, bands at 4 k-points): 28 s on 16 vCPUs (AMD EPYC).", "Our DFT code, r²SCAN DFPT Γ-point phonons, permittivity and Born charges with their ground state (68 atoms, 3×3×3 k-mesh, further k-points of its own for the field's response): 20 min on 16 vCPUs (AMD EPYC).", "pydefect, finite-size charge corrections, 19 runs: 2 to 3 s each on 4 vCPUs, summing to 45 s.", "Its runs, timed or not, include those on the perfect crystal, and the semilocal search for the defect's structures."]}}